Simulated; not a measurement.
{"formula": "Cu2SnS3", "space_group": "Cc", "property": "the optical frequencies, with the atoms that move in each", "method": {"name": "lattice dynamics at Γ, starting from the crystal as relaxed in vdW-DF-cx", "program": "VASP 6.6.1", "run_in": "vdW-DF-cx", "as_run": ["VASP calculated the vibrations at Γ from displacements in vdW-DF-cx, for the relaxed crystal."], "in_general": "The harmonic frequencies at the zone centre of the primitive cell are calculated in the ground state's own method and magnetic order, for a metal or an insulator. They leave out the longitudinal shift, anharmonicity and the rest of the zone, so they can't show that a crystal is stable. Against 15 or more crystals' measurements, r²SCAN's and HSE06's highest frequency was typically 2 or 3% off, more if soft. Our DFT code gives the force constants, or VASP the forces on displaced atoms, from which our own scripts take them. The scripts impose the crystal's symmetry and the acoustic sum rule, and find the modes."}, "notes": ["VASP calculated the vibrations at Γ from displacements in vdW-DF-cx, for the relaxed crystal."], "values": {"lowest_optical_vibration_at_Γ_in_cm⁻¹": 51, "highest_vibration_at_Γ_without_the_longitudinal_shift_in_cm⁻¹": 343}, "structure": {"cell": {"a": 6.624, "b": 11.467, "c": 6.653, "beta": 109.68}, "sites": [["Cu", "4a", 0, 0.081, 0], ["Cu", "4a", 0.0113, 0.2488, 0.5006], ["Sn", "4a", 0.0219, 0.4067, 0.0184], ["S", "4a", 0.3695, 0.0918, 0.1158], ["S", "4a", 0.3759, 0.263, 0.6378], ["S", "4a", 0.4107, 0.4149, 0.1372]], "relaxed_in": "vdW-DF-cx", "starting_structure": "a measured one from the Crystallography Open Database"}, "notes_on_the_results": {"notes": ["Optical vibrations at Γ in cm⁻¹, each with the element that has the largest share of its kinetic energy: 51 (47% Cu), 54 (48% Cu), 60 (74% Cu), 68 (59% Cu), 72 (47% Cu), 76 (60% Cu), 84 (59% Cu), 86 (58% Cu), 89 (52% Cu), 90 (50% Cu), 134 (76% Cu), 135 (51% Cu), 147 (83% Cu), 150 (89% Cu), 150 (85% Cu), 237 (77% S), 239 (78% S), 244 (74% S), 253 (78% S), 257 (80% S), 265 (95% S), 274 (90% S), 277 (84% S), 280 (94% S), 283 (92% S), 284 (82% S), 288 (88% S), 292 (87% S), 306 (97% S), 321 (86% S), 324 (87% S), 339 (81% S), 343 (82% S).", "Each element's frequency in cm⁻¹, if one of its atoms moved in every primitive cell, all in step, with the other atoms held, as a root mean square over sites and directions: Cu 134, Sn 155 and S 265. The root mean square of all the frequencies at Γ, with the three acoustic ones as zero, is 212 cm⁻¹."]}, "run_times": {"this_calculation": ["VASP, vdW-DF-cx forces in one displaced cell for Γ phonons, 36 runs (12 atoms, 448 k-points): 11 to 26 min each on 16 vCPUs, summing to 9.5 h."]}}